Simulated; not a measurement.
{"formula": "SiTe", "space_group": "Cmc2_1", "property": "Seebeck coefficient against doping and temperature", "of": {"carriers": "holes"}, "method": {"name": "Boltzmann equation at a constant relaxation time, on HSE06's bands with spin–orbit coupling, as our own script fitted them to its levels and r²SCAN's", "program": "The DFT code and BoltzTraP2 26.3.1", "known_error": "In our tests on 16 doped crystals with gaps under 1 eV in r²SCAN, it missed 66 measured coefficients by 20 μV/K in the median, and nine in ten by under 70."}, "notes": ["BoltzTraP2 interpolated the bands from 620 k-points that symmetry leaves distinct, and misses further points near the edges by about 1 meV.", "Each mass is that of one parabolic band with as many holes and the same conductivity or Seebeck coefficient. Those are of the holes alone, and count the undoped crystal's own among them.", "The values without an axis are for grains of all orientations side by side.", "While one sign of carrier conducts, the coefficient depends on how the relaxation time changes with energy, and not on its length. The second set of values has scattering in proportion to the density of states, which in doped crystals missed measurements by more, nearly always falling short, and sometimes had the wrong sign.", "The highest power factor is sought among the dopings of 10¹⁷ to 10²¹ per cm³ that give the coefficient the carriers' own sign, and leave the Fermi level within 0.5 eV of the gap.", "Doping only moves the Fermi level in the static crystal's bands, which is crude at 10²¹ per cm³. Phonon drag and polarons are left out, and whether the crystal can be so doped or so heated isn't calculated.", "The remaining notes are on the crystal's structure and ground state.", "Without spin–orbit coupling, a narrow gap in r²SCAN+rVV10 of a compound of Sb, Te, Hg or Tl can be too wide as well as too narrow."], "caution": "Some of these results are doubtful; see the notes after them.", "values": {"net_doping_per_cm3": [1e+18, 1e+19, 1e+20, 1e+21], "seebeck_coefficient_microvolt_per_K": {"300 K": [544, 350, 186, 74], "600 K": [675, 478, 287, 120], "900 K": [338, 525, 336, 150]}, "seebeck_coefficient_with_scattering_by_density_of_states_microvolt_per_K": {"300 K": [434, 241, 82, 63], "600 K": [574, 380, 200, 101], "900 K": [-251, 428, 276, 130]}, "seebeck_coefficient_by_axis_microvolt_per_K": {"a": {"300 K": [551, 359, 203, 83], "600 K": [692, 496, 304, 122], "900 K": [139, 528, 344, 149]}, "b": {"300 K": [533, 340, 185, 66], "600 K": [667, 471, 280, 106], "900 K": [355, 510, 320, 128]}, "c": {"300 K": [547, 353, 184, 75], "600 K": [675, 478, 287, 124], "900 K": [376, 530, 340, 156]}}, "conductivity_over_relaxation_time_1e18_per_ohm_m_s": {"300 K": [0.048, 0.47, 4.2, 31], "600 K": [0.037, 0.36, 3.5, 31], "900 K": [0.052, 0.33, 3.3, 30]}, "conductivity_over_relaxation_time_by_axis_1e18_per_ohm_m_s": {"a": {"300 K": [0.013, 0.13, 1.2, 12], "600 K": [0.012, 0.12, 1.2, 12], "900 K": [0.022, 0.11, 1.1, 11]}, "b": {"300 K": [0.034, 0.33, 2.8, 22], "600 K": [0.025, 0.25, 2.4, 20], "900 K": [0.032, 0.21, 2.1, 18]}, "c": {"300 K": [0.095, 0.94, 8.5, 60], "600 K": [0.073, 0.73, 7.1, 62], "900 K": [0.1, 0.67, 6.6, 62]}}, "undoped_seebeck_coefficient_microvolt_per_K": {"600 K": -372, "900 K": -252}, "undoped_seebeck_coefficient_with_scattering_by_density_of_states_microvolt_per_K": {"600 K": -727, "900 K": -508}, "undoped_seebeck_coefficient_by_axis_microvolt_per_K": {"a": {"600 K": -596, "900 K": -402}, "b": {"600 K": -344, "900 K": -216}, "c": {"600 K": -310, "900 K": -217}}, "undoped_conductivity_over_relaxation_time_1e18_per_ohm_m_s": {"600 K": 0.0015, "900 K": 0.051}, "undoped_conductivity_over_relaxation_time_by_axis_1e18_per_ohm_m_s": {"a": {"600 K": 0.00083, "900 K": 0.029}, "b": {"600 K": 0.00096, "900 K": 0.031}, "c": {"600 K": 0.0026, "900 K": 0.094}}, "undoped_carriers_of_each_sign_per_cm3": {"600 K": 1.1e+16, "900 K": 4.1e+17}, "fermi_level_below_the_valence_band_top_eV": {"300 K": [-0.09, -0.03, 0.04, 0.17], "600 K": [-0.26, -0.14, -0.02, 0.16], "900 K": [-0.44, -0.27, -0.09, 0.13]}, "conductivity_mass_in_electron_masses": {"300 K": [0.59, 0.6, 0.68, 0.9], "600 K": [0.77, 0.77, 0.8, 0.9], "900 K": [0.85, 0.85, 0.86, 0.93]}, "seebeck_mass_in_electron_masses": {"300 K": [1.5, 1.5, 1.8, 2.6], "600 K": [2.1, 2.1, 2.1, 2.3], "900 K": [2.1, 2.1, 2.1, 2.0]}, "highest_power_factor_over_relaxation_time_1e10_W_per_m_K2_s": {"300 K": 18, "600 K": 47, "900 K": 69}, "doping_at_that_power_factor_per_cm3": {"300 K": 5e+20, "600 K": 7e+20, "900 K": 8e+20}, "seebeck_coefficient_at_that_power_factor_microvolt_per_K": {"300 K": 104, "600 K": 146, "900 K": 165}, "gap_of_these_bands_eV": 0.91}, "structure": {"cell": {"a": 3.839, "b": 14.692, "c": 4.066}, "sites": [["Si", "4a", 0, 0.0414, 0], ["Te", "4a", 0, 0.3496, 0.3936]], "relaxed_in": "r²SCAN+rVV10", "starting_structure": "a calculated one from the Alexandria database"}, "ground_state": {"method": "r²SCAN+rVV10", "program": "dft", "energy_above_hull_meV_per_atom": 58, "magnetic_order": "none"}, "notes_on_the_results": {"notes": ["The bands are r²SCAN's, corrected by a fit to HSE06's own levels at 70 k-points. Near the edges the fit misses a point that is left out of it by about 4 meV, on average.", "The bands have a gap of 0.91 eV, against a gap of 0.61 eV in r²SCAN with spin–orbit coupling.", "Within 0.3 eV of their top, the valence bands have maxima at a point near k = (0, 0.75, 0.09) (4 valleys, in one spin–orbit branch), at a point near k = (0.43, 0.01, 0) (2 valleys, in one spin–orbit branch, 0.09 eV lower) and at a point near k = (0.46, 0, 0) (2 valleys, in one spin–orbit branch, 0.13 eV lower). Here k is in the reciprocal axes of the conventional cell. Valleys with a barrier of under 15 meV between them count as one. Where the coupling parts the spins, a valley that is named for a point may lie beside it.", "The undoped crystal's own electrons and holes change the coefficient by 10 μV/K or more up to 10¹⁸ per cm³ at 900 K, and the second set's often at heavier doping and lower temperature too. Those values hang on the gap, and on giving electrons and holes the same relaxation time.", "The undoped values hang on the gap, and the coefficient above all on the assumption that electrons and holes have the same relaxation time. At 600 K they hold only for a perfect crystal, since a real one's defects can outnumber so few carriers. At 300 K the gap is too wide for the sums to give them."]}, "run_times": {"this_property": ["r²SCAN single point, 2 runs (4 atoms): 3 s (72 k-points) and 5 s (336 k-points) on 4 vCPUs.", "r²SCAN single point with band energies, 2 runs (4 atoms, 216 k-points): 14 s (bands at 51 k-points) and 19 s (bands at 203 k-points) on 4 vCPUs (Intel Xeon).", "r²SCAN+SOC single point with band energies, 4 runs (4 atoms, 189 k-points): from 10 s (bands at 68 k-points) to 25 s (bands at 264 k-points) on 16 vCPUs (AMD EPYC), summing to 71 s.", "r²SCAN+SOC single point with band energies, 4 runs (4 atoms, 189 k-points): from 16 s (bands at 4 k-points) to 21 s (bands at 14 k-points) on 4 vCPUs (AMD EPYC), summing to 72 s.", "Gaussian-process model of a hybrid's correction to the bands, 3 runs: 2 to 3 s each on 4 vCPUs (AMD EPYC), summing to 8 s.", "HSE06+SOC single point with band energies, 2 runs (4 atoms, 72 k-points, light settings): 63 s (bands at 20 k-points) and 88 s (bands at 28 k-points) on 16 vCPUs (AMD EPYC).", "BoltzTraP2, band interpolation and Boltzmann transport (4 atoms, 10 bands, 620 irreducible k-points): 33 s on 4 vCPUs (AMD EPYC).", "BoltzTraP2, band interpolation and search for valleys (4 atoms, 10 bands, 620 irreducible k-points): 29 s on 4 vCPUs (AMD EPYC).", "Together these used 71 vCPU-minutes."]}}